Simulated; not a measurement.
{"formula": "InGeF5", "space_group": "C2/m", "property": "one free layer's structure and bands, and the energy to peel it off the crystal", "method": {"name": "r²SCAN+rVV10, with HSE06 for the gap that is marked so", "program": "dft", "known_error": "In our tests its exfoliation energies lay within the wide scatter of measurements for three crystals and 35% under the one measurement for a fourth, the gaps of 11 monolayers were on average a fifth narrower than tunnelling spectra give on a substrate (which itself narrows them), and the ionisation energies of three dichalcogenides were within 0.15 eV of the usual values on a substrate, so that with the narrow gaps their affinities came out 0.4 to 0.6 eV too large, while wide-gap BN's ionisation energy was 1.5 eV too small. Those tests were all without HSE06."}, "notes": ["Energies are for each Å² that the layer has in the crystal.", "X lies along the layer's a, and Y along its b.", "The layer's values leave out spin–orbit coupling.", "The layer was relaxed with about 14 Å of vacuum between its images, keeping its symmetry, and wasn't tested for distortions or unstable vibrations.", "The space group and the ground state are the bulk crystal's, as are the sizes of the errors in the later notes, though their warnings about the method hold for the layer too.", "The remaining notes are on the crystal's structure and ground state.", "The gap of a halide in r²SCAN+rVV10 is typically 25 to 35% too narrow, by our tests."], "caution": "Some of these results are doubtful; see the notes after them.", "values": {"exfoliation_energy_meV_per_Å2": null, "exfoliation_energy_without_relaxing_the_layer_meV_per_Å2": 138.5, "layer_band_gap_eV": null, "layer_spacing_in_the_crystal_Å": 3.26, "shortest_contact_between_layers_Å": 2.43}, "structure": {"free_layer": {"layer_group_in_its_standard_setting": "pmmm", "cell": {"a": 4.13, "b": 6.748, "gamma": 90.0}, "columns": ["element", "x", "y", "height_Å"], "atoms": [["In", 0.0, 0.0, 0.0], ["Ge", 0.0, 0.5, 0.0], ["F", 0.0, 0.25, -1.262], ["F", 0.0, 0.75, -1.262], ["F", 0.5, 0.0, 0.0], ["F", 0.0, 0.25, 1.262], ["F", 0.0, 0.75, 1.262]], "relaxed_in": "r²SCAN+rVV10"}, "bulk_crystal": {"cell": {"a": 9.576, "b": 4.085, "c": 6.593, "beta": 124.91}, "sites": [["In", "2a", 0, 0, 0], ["Ge", "2d", 0, 0.5, 0.5], ["F", "2b", 0, 0.5, 0], ["F", "4i", 0.0513, 0, 0.3531], ["F", "4i", 0.2605, 0, 0.1714]], "relaxed_in": "r²SCAN+rVV10", "starting_structure": "a calculated one from the Alexandria database"}}, "ground_state": {"method": "r²SCAN+rVV10", "program": "dft", "energy_above_hull_meV_per_atom": 158, "magnetic_order": "none"}, "notes_on_the_results": {"notes": ["As the free layer relaxes it breaks or forms bonds (F–Ge goes from 3.83 to 2.11 Å), so it's no longer the crystal's layer. The state of the free layer is in doubt, since its cell was still changing at our limit on its steps. So the relaxed layer's figures are unreliable, and none is given as a value. Its structure is given as its runs left it.", "The layer changes its shape when it's freed, with atoms moving by up to 1.3 Å.", "The layer's gap comes out indirect, with its valence top at S and its conduction bottom at X, but by under 0.1 eV, too little for the method to settle.", "In HSE06, by the DFT code, at the same positions and without spin–orbit coupling, the layer's gap is 3.05 eV, direct or nearly so. The crystal's gap in HSE06 is 4.01 eV.", "The shortest contact between the crystal's layers is Ge–F, which may be partly a chemical bond, unlike those in the van der Waals crystals of our tests.", "The remaining notes are on the crystal's structure and ground state.", "The crystal's relaxation moved far from the starting structure."]}, "run_times": {"this_property": ["r²SCAN+rVV10 single point, 11 runs (7 atoms): from 7 s to 21 s (both of those: 162 k-points) on 4 vCPUs (Intel Xeon), summing to 2.5 min.", "r²SCAN+rVV10 relaxation in a fixed cell, 11 runs (7 atoms, 18 k-points, cell with vacuum): from 10 s (3 steps) to 31 s (6 steps) on 4 vCPUs (Intel Xeon), summing to 4.0 min.", "r²SCAN+rVV10 single point with band energies (7 atoms, 24 k-points, bands at 45 k-points, cell with vacuum): 17 s on 16 vCPUs (Intel Xeon).", "r²SCAN+rVV10 single point with band energies (7 atoms, 24 k-points, bands at 36 k-points, cell with vacuum): 20 s on 4 vCPUs (Intel Xeon).", "HSE06 single point with band energies (7 atoms, 24 k-points, bands at 4 k-points, cell with vacuum): 16 s on 32 vCPUs (Intel Xeon).", "HSE06 single point with band energies (7 atoms, 60 k-points, bands at 4 k-points): 8 s on 16 vCPUs (AMD EPYC).", "Together these used 43 vCPU-minutes."]}}